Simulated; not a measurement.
{"formula": "ZrGaSi", "space_group": "Cmcm", "property": "optical response and colour of a metal", "method": {"name": "r²SCAN", "program": "dft", "known_error": "In our tests on 21 metals, its reflectance near 633 nm missed the measured one by 4 percentage points in the median, but by 19 to 28 in copper, TiN and AuAl₂, and in an earlier test by 38 in VN."}, "notes": ["The spectrum is that of independent particles, without local fields or spin–orbit coupling. The free electrons' damping isn't calculated, but taken as 0.1 eV. The transitions between bands are smeared by 0.1 eV, and their lifetimes, which would smooth peaks and dips, are left out.", "A reflectance is a flat surface's at normal incidence, and the colour is that of its mirror reflection in daylight. They and ε are means over polarisations. The film is free-standing and has that mean ε, and the sunlight is AM1.5G. The sphere is far smaller than the wavelength, and a value for a range is a mean over photon energy. The dip is the lowest clear local minimum from 390 to 750 nm, and its place is only rough.", "The lowest plasmon is taken as the first energy at which ε₁ rises through zero with an ε₂ under 2, or under 5 if that zero is sharp. The strongest peak of energy loss can lie far higher. Over 8 eV ε₁ often grazes zero, so the plasmon can be many eV wide, and another zero could have counted. Its energy hasn't been tested against measurement."], "values": {"unscreened_plasma_energy_of_free_electrons_eV": 4.76, "least_unscreened_plasma_energy_over_polarisations_eV": 3.87, "polarisation_of_plasmon_and_onset": "along a", "lowest_plasmon_eV": 17.06, "interband_onset_eV": null, "reflectance_percent": {"450 nm": 55, "550 nm": 50, "633 nm": 46, "650 nm": 46}, "permittivity_at_633_nm": {"ε1": 12, "ε2": 18}, "dip_in_reflectance": {"wavelength_nm": 720, "reflectance_percent": 44}, "interband_ε2": {"0.5 eV": 45, "0.75 eV": 25, "1 eV": 22, "1.25 eV": 17, "1.5 eV": 17, "2 eV": 18, "3 eV": 21, "5 eV": 12}, "colour_CIELAB": {"L*": 76, "a*": -2, "b*": -5, "C*": 6}, "sunlight_absorbed_by_an_opaque_piece_percent": 46, "daylight_through_a_10_nm_film_percent": 20, "width_of_hyperbolic_range_eV": 0.0, "absorption_of_a_small_sphere_in_water_um2_per_um3": {"400 to 700 nm": 9.1, "700 to 1350 nm": 6.6}, "mean_interband_ε2_from_800_to_2500_nm": 23}, "structure": {"cell": {"a": 3.815, "b": 14.714, "c": 3.729}, "sites": [["Zr", "4c", 0, 0.0954, 0.25], ["Ga", "4c", 0, 0.7512, 0.25], ["Si", "4c", 0, 0.443, 0.25]], "relaxed_in": "r²SCAN", "starting_structure": "a calculated one from the Alexandria database"}, "ground_state": {"method": "r²SCAN", "program": "dft", "energy_above_hull_meV_per_atom": 51, "magnetic_order": "none"}, "notes_on_the_results": {"notes": ["The free electrons' plasma energy is 4.76 eV (5.2 along a, 3.9 along b and 5.1 along c). The plasmon is given for light polarised along a, where the crystal conducts best. That polarisation's ε₁ first rises through zero at 1.36 eV, but with an ε₂ of 14 that is too damped to count as a plasmon. The lowest zero that is sharp, or has little loss, is the plasmon at 17.06 eV.", "Up to 8 eV, the mean ε₂ of the transitions between bands has a local peak of 27 at 2.6 eV. For light polarised along a, the ε₂ of the transitions between bands is already over 1 at 0.3 eV, the lowest energy that is looked at, so no onset is given. A clear window, in which it stays under 1 just above the plasmon, is looked for only where the plasmon lies under 5 eV.", "At 633 nm, by axis, ε is 12 + 13i along a, 11 + 25i along b and 12 + 16i along c. Depending on the polarisation, it reflects 41% along a, 52% along b and 45% along c, a contrast of 11 points.", "Between 0.5 and 5 eV, a small sphere of it in water absorbs with its most prominent peak at 1.34 eV, where its cross-section for each volume is 7.9 μm² per μm³ and ε is −0.76 + 14i for the polarisation that absorbs most. By 5 eV that cross-section has risen further, to 42. The sphere's plasmon needs ε₁ near −3.5 and a small ε₂.", "From 2.77 eV to 3.62 eV, ε₁ is negative for one polarisation and positive for another, and that is the widest of several such stretches. But to count as hyperbolic it has to be larger in size than ε₂ in both, and no such range is 0.05 eV wide. Within that stretch it comes nearest at 3.24 eV, where ε is 1.1 + 20i along a, −4.3 + 18i along b and 4.8 + 20i along c."]}, "run_times": {"this_property": ["r²SCAN single point with independent-particle optics (6 atoms, 540 k-points, 72 bands, k·p interpolation between the k-points): 49 s on 4 vCPUs (AMD EPYC)."]}}